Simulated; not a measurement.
{"material": "HfPd₃ on AlN(0001)", "family": "contacts to nitride semiconductors", "design": {"semiconductor": "AlN", "face": "(0001)", "contact": "HfPd3"}, "name": "HfPd₃ on AlN(0001)", "semiconductor": "AlN", "semiconductor_face": "(0001)", "contact": "HfPd3", "contact_structure": "relaxed from COD 1523506", "contact_space_group": "P6_3/mmc", "spin": "none, so any magnetic order is left out", "terminating_element": null, "segregated_element": null, "method": "Periodic cells of alternating semiconductor and contact, each with two interfaces and its own orientation of the contact, which takes the strain. The learned potential PET-MAD chose each cell's endings and arrangement. Our DFT code then relaxed all but the semiconductor's middle in r²SCAN (PAW, 480 eV). A barrier joins r²SCAN's Fermi level to the bulk's HSE06 band edges through the electrostatic potential in that middle, with spin–orbit coupling in the valence edge. It is the named face's, and the interface energy is the mean of that face's and the opposite one's. The interface energy is against the bulk semiconductor and the strained contact, whose strain energy is the learned potential's, at the chemical potentials given, which are in the middle of any range that is left free, and against the pure element for any added atoms. That with no reservoir has each cell at the potentials that favour it least, of those that the two crystals allow. A relaxation has settled once its forces are under 0.12 eV/Å and the next step promises under 0.03 eV, or once they are under 0.35 eV/Å and two steps have gained under 0.03 eV.", "check_against_measurements": {"summary": "This method failed its comparison with measurements on such contacts. Against published electron barriers of 13 contacts on GaN and AlN, it was 1.16 eV off (root mean square), though studies of n-type and p-type layers differ by more than that among themselves. Within one study, the difference between two contacts was 1.00 eV off, which is worse than the 0.42 eV of predicting none. AlGaN₂, BN, most compounds and interface energies are unchecked. That comparison came before the search was made to favour stoichiometric faces, and a rerun of most of its cases was still worse than predicting none. The calculated gaps of GaN and AlN are 3.15 and 5.61 eV, against a measured 3.43 (Liu et al., MRS Proceedings) and 6.02 (Physical Review B 82, 075208, 2010). So these values are this method's, and aren't known to be a real contact's.", "properties": {}}, "notes": ["on this polar face the barrier is rough, as the potential's slope in the semiconductor's middle is followed in a straight line to the face", "every interface is clean and at 0 K; the search lets the outer 3 to 4 Å of each crystal mix, which for a reactive metal can take up most or all of the contact, as that may be only 11 Å thick", "the search is short and can miss the lowest arrangement, and the barriers have no image lowering or band bending", "the k-mesh is shifted to leave out the zone's centre, so states at a band's very edge aren't sampled; a negative barrier means that the Fermi level lies in the band, and its size is rough", "VASP supplied the band edges' small steps from the k-mesh to the true extrema, and the spin–orbit shift", "in choosing the cells, any more or less N than a stoichiometric face has was priced at whichever end of the semiconductor's range of chemical potentials favours it least", "the search could add or remove outer atoms, so the element that meets the contact needn't be the one that usually ends this face"], "electron_barrier_eV": 2.8, "hole_barrier_eV": 2.81, "hse06_band_gap_eV": 5.61, "interface_energy_J_per_m2": 2.24, "interface_energy_with_no_reservoir_J_per_m2": 2.29, "values_are": "means over the cells", "cells_without_a_result": 0, "barrier_standard_error_eV": 0.19, "barrier_standard_error_is": "from the 0.27 eV by which such a contact's cells usually scatter", "chemical_potentials_against_the_elements_eV": {"Al": -1.63, "N": -1.63, "Hf": -1.78, "Pd": -0.59}, "cells": [{"contact_face": "(10-10)", "contact_strains_percent": [1.0, -4.3], "area_angstrom2": 50.1, "formula": "Al54Hf13N54Pd40", "electron_barrier_eV": 2.66, "hole_barrier_eV": 2.95, "interface_energy_J_per_m2": 2.43, "rough_electron_barrier_at_the_opposite_face_eV": 2.33, "k_mesh": [6, 4, 1], "largest_force_eV_per_angstrom": 0.052, "relaxation_settled": true, "thickest_mixed_layer_angstrom": 0.0, "contact_atoms": 53, "contact_atoms_over_3.6_angstrom_from_the_semiconductors": 40, "structure_from_the_learned_potential": {"lattice_angstrom": [[0.0, 5.38, 0.0], [-9.318, 0.0, 0.0], [-3.087, -1.96, 39.571]], "species": ["Pd", "Pd", "Pd", "Pd", "Pd", "Pd", "Pd", "Hf", "Hf", "N", "N", "N", "N", "N", "N", "Al", "Al", "Al", "Al", "Al", "Al", "N", "N", "N", "N", "N", "N", "Al", "Al", "Al", "Al", "Al", "Al", "N", "N", "N", "N", "N", "N", "Al", "Al", "Al", "Al", "Al", "Al", "N", "N", "N", "N", "N", "N", "Al", "Al", "Al", "Al", "Al", "Al", "N", "N", "N", "N", "N", "N", "Al", "Al", "Al", "Al", "Al", "Al", "N", "N", "N", "N", "N", "N", "Al", "Al", "Al", "Al", "Al", "Al", "N", "N", "N", "N", "N", "N", "Al", "Al", "Al", "Al", "Al", "Al", "N", "N", "N", "N", "N", "N", "Al", "Al", "Al", "Al", "Al", "Al", "N", "N", "N", "N", "N", "N", "Al", "Al", "Al", "Al", "Al", "Al", "Pd", "Pd", "Pd", "Pd", "Pd", "Hf", "Pd", "Pd", "Hf", "Hf", "Pd", "Pd", "Pd", "Pd", "Hf", "Pd", "Pd", "Pd", "Pd", "Pd", "Pd", "Hf", "Pd", "Pd", "Pd", "Hf", "Hf", "Pd", "Pd", "Pd", "Hf", "Pd", "Pd", "Pd", "Pd", "Pd", "Pd", "Hf", "Pd", "Pd", "Pd", "Hf", "Hf", "Pd"], "cartesian_positions_angstrom": [[-7.766, 5.088, -14.17], [-7.768, 2.449, -14.073], [-3.107, 0.93, -13.25], [-5.387, 2.403, -12.586], [-5.518, 5.057, -12.583], [-0.694, 5.054, -12.584], [-0.824, 2.402, -12.585], [-3.107, 3.782, -11.874], [-7.766, 1.028, -11.734], [-1.634, 2.742, -10.333], [-4.58, 2.743, -10.331], [-6.298, 0.05, -10.304], [-9.233, 0.05, -10.302], [-3.106, 5.271, -10.277], [-7.765, 2.585, -10.24], [-3.107, 1.711, -9.719], [-7.766, 4.384, -9.661], [-1.478, 4.519, -9.65], [-4.734, 4.519, -9.651], [-0.093, 1.842, -9.628], [-6.12, 1.842, -9.628], [-3.106, 1.779, -7.817], [-7.764, 4.468, -7.784], [-1.534, 4.487, -7.779], [-4.678, 4.487, -7.779], [-0.023, 1.798, -7.765], [-6.189, 1.798, -7.765], [-3.106, 5.377, -7.18], [-7.765, 2.681, -7.165], [-1.57, 2.691, -7.162], [-4.642, 2.691, -7.162], [-9.31, -0.001, -7.158], [-6.22, -0.001, -7.158], [-6.215, 5.378, -5.277], [-7.765, 2.686, -5.282], [-3.106, 5.379, -5.291], [-4.653, 2.69, -5.28], [0.002, -0.001, -5.277], [-1.559, 2.69, -5.28], [-7.765, 4.48, -4.67], [-0.002, 1.793, -4.673], [-4.658, 4.483, -4.674], [-6.21, 1.793, -4.673], [-1.555, 4.483, -4.674], [-3.106, 1.79, -4.67], [-7.765, 4.483, -2.781], [0.0, 1.793, -2.781], [-4.659, 4.483, -2.781], [-6.212, 1.793, -2.781], [-1.553, 4.483, -2.781], [-3.106, 1.793, -2.781], [-6.212, 5.38, -2.193], [-7.765, 2.69, -2.193], [-3.106, 5.38, -2.193], [-4.659, 2.69, -2.193], [0.0, 0.0, -2.193], [-1.553, 2.69, -2.193], [-6.212, 5.38, -0.294], [-7.765, 2.69, -0.294], [-3.106, 5.38, -0.294], [-4.659, 2.69, -0.294], [0.0, 0.0, -0.294], [-1.553, 2.69, -0.294], [-7.765, 4.483, 0.294], [0.0, 1.793, 0.294], [-4.659, 4.483, 0.294], [-6.212, 1.793, 0.294], [-1.553, 4.483, 0.294], [-3.106, 1.793, 0.294], [-7.765, 4.483, 2.193], [0.0, 1.793, 2.193], [-4.659, 4.483, 2.193], [-6.212, 1.793, 2.193], [-1.553, 4.483, 2.193], [-3.106, 1.793, 2.193], [-6.212, 5.38, 2.781], [-7.765, 2.69, 2.781], [-3.106, 5.38, 2.781], [-4.659, 2.69, 2.781], [0.0, 0.0, 2.781], [-1.553, 2.69, 2.781], [-6.212, 5.379, 4.688], [-7.762, 2.692, 4.692], [-3.11, 5.38, 4.691], [-4.661, 2.692, 4.691], [0.004, 0.001, 4.691], [-1.553, 2.687, 4.684], [-7.76, 4.484, 5.269], [0.001, 1.797, 5.261], [-4.664, 4.484, 5.27], [-6.211, 1.79, 5.263], [-1.553, 4.481, 5.251], [-3.107, 1.797, 5.262], [-1.552, 4.478, 7.152], [-9.313, 1.803, 7.176], [-3.11, 1.803, 7.178], [-6.211, 1.784, 7.18], [-7.756, 4.485, 7.193], [-4.667, 4.484, 7.194], [-0.011, 0.002, 7.718], [-3.095, 0.002, 7.718], [-7.752, 2.687, 7.74], [-1.552, 2.697, 7.74], [-4.67, 2.687, 7.744], [-6.211, 0.007, 7.776], [-0.03, 0.006, 9.62], [-3.077, 0.006, 9.62], [-7.729, 2.678, 9.68], [-1.552, 2.686, 9.675], [-4.696, 2.677, 9.688], [-6.211, 5.374, 9.749], [-9.308, 1.792, 10.215], [-3.114, 1.791, 10.218], [-7.813, 4.489, 10.232], [-4.611, 4.49, 10.236], [-1.554, 4.477, 10.332], [-6.216, 1.773, 10.387], [-3.916, 3.128, 12.356], [-8.471, 3.132, 12.359], [-8.515, 0.458, 12.369], [-3.881, 0.45, 12.375], [-1.537, 4.483, 12.911], [-1.536, 1.818, 13.196], [-6.196, 0.459, 13.858], [-6.192, 3.116, 13.897], [-8.513, 4.464, 14.768], [-3.874, 4.464, 14.77], [-8.52, 1.778, 14.807], [-3.87, 1.778, 14.809], [-1.534, 3.118, 15.599], [-1.535, 0.449, 15.589], [-6.197, 1.786, 16.326], [-6.194, 4.481, 16.409], [-3.861, 0.437, 17.236], [-3.866, 3.13, 17.239], [-8.527, 0.436, 17.238], [-8.524, 3.132, 17.24], [-1.536, 1.785, 18.036], [-1.538, 4.475, 18.094], [-6.195, 3.146, 18.848], [-6.194, 0.428, 18.848], [-8.515, 4.476, 19.694], [-3.873, 1.784, 19.688], [-8.516, 1.784, 19.689], [-3.875, 4.476, 19.697], [-1.535, 0.432, 20.526], [-1.536, 3.142, 20.531], [-6.198, 4.471, 21.407], [-6.195, 1.782, 21.337], [-3.856, 3.125, 22.14], [-3.862, 0.443, 22.146], [-8.534, 3.123, 22.141], [-8.529, 0.445, 22.147], [-1.536, 4.485, 22.94], [-1.54, 1.78, 23.034], [-6.196, 0.457, 23.793], [-6.195, 3.104, 23.766], [-8.507, 1.786, 24.603], [-3.885, 4.475, 24.6], [-8.505, 4.474, 24.601], [-3.886, 1.787, 24.605]]}, "structure_relaxed_in_r2scan": {"lattice_angstrom": [[0.0, 5.38, 0.0], [-9.318, 0.0, 0.0], [-3.088, -1.975, 39.535]], "species": ["Pd", "Pd", "Pd", "Pd", "Pd", "Pd", "Pd", "Hf", "Hf", "N", "N", "N", "N", "N", "N", "Al", "Al", "Al", "Al", "Al", "Al", "N", "N", "N", "N", "N", "N", "Al", "Al", "Al", "Al", "Al", "Al", "N", "N", "N", "N", "N", "N", "Al", "Al", "Al", "Al", "Al", "Al", "N", "N", "N", "N", "N", "N", "Al", "Al", "Al", "Al", "Al", "Al", "N", "N", "N", "N", "N", "N", "Al", "Al", "Al", "Al", "Al", "Al", "N", "N", "N", "N", "N", "N", "Al", "Al", "Al", "Al", "Al", "Al", "N", "N", "N", "N", "N", "N", "Al", "Al", "Al", "Al", "Al", "Al", "N", "N", "N", "N", "N", "N", "Al", "Al", "Al", "Al", "Al", "Al", "N", "N", "N", "N", "N", "N", "Al", "Al", "Al", "Al", "Al", "Al", "Pd", "Pd", "Pd", "Pd", "Pd", "Hf", "Pd", "Pd", "Hf", "Hf", "Pd", "Pd", "Pd", "Pd", "Hf", "Pd", "Pd", "Pd", "Pd", "Pd", "Pd", "Hf", "Pd", "Pd", "Pd", "Hf", "Hf", "Pd", "Pd", "Pd", "Hf", "Pd", "Pd", "Pd", "Pd", "Pd", "Pd", "Hf", "Pd", "Pd", "Pd", "Hf", "Hf", "Pd"], "cartesian_positions_angstrom": [[-7.765, 5.071, -14.117], [-7.766, 2.452, -14.003], [-3.106, 0.906, -13.238], [-5.327, 2.403, -12.54], [-5.56, 5.049, -12.51], [-0.652, 5.049, -12.509], [-0.885, 2.403, -12.539], [-3.105, 3.878, -11.967], [-7.764, 1.096, -11.747], [-1.612, 2.738, -10.273], [-4.6, 2.738, -10.273], [-6.285, 0.059, -10.268], [-9.245, 0.058, -10.268], [-3.106, 5.281, -10.251], [-7.765, 2.597, -10.181], [-3.106, 1.73, -9.729], [-7.765, 4.402, -9.67], [-1.487, 4.516, -9.654], [-4.725, 4.516, -9.654], [-0.092, 1.844, -9.613], [-6.12, 1.844, -9.613], [-3.106, 1.782, -7.793], [-7.765, 4.476, -7.766], [-1.535, 4.489, -7.758], [-4.676, 4.489, -7.758], [-0.02, 1.797, -7.732], [-6.192, 1.797, -7.732], [-3.106, 5.38, -7.189], [-7.765, 2.686, -7.172], [-1.572, 2.692, -7.17], [-4.64, 2.693, -7.169], [-9.312, 0.0, -7.16], [-6.218, -0.0, -7.16], [-6.215, 5.379, -5.266], [-7.765, 2.689, -5.272], [-3.106, 5.38, -5.282], [-4.652, 2.692, -5.271], [0.003, -0.0, -5.266], [-1.56, 2.692, -5.271], [-7.765, 4.481, -4.676], [-0.002, 1.795, -4.682], [-4.657, 4.484, -4.682], [-6.21, 1.795, -4.682], [-1.555, 4.485, -4.682], [-3.106, 1.791, -4.678], [-7.765, 4.483, -2.781], [0.0, 1.793, -2.781], [-4.659, 4.483, -2.781], [-6.212, 1.793, -2.781], [-1.553, 4.483, -2.781], [-3.106, 1.793, -2.781], [-6.212, 5.38, -2.193], [-7.765, 2.69, -2.193], [-3.106, 5.38, -2.193], [-4.659, 2.69, -2.193], [0.0, 0.0, -2.193], [-1.553, 2.69, -2.193], [-6.212, 5.38, -0.294], [-7.765, 2.69, -0.294], [-3.106, 5.38, -0.294], [-4.659, 2.69, -0.294], [0.0, 0.0, -0.294], [-1.553, 2.69, -0.294], [-7.765, 4.483, 0.294], [0.0, 1.793, 0.294], [-4.659, 4.483, 0.294], [-6.212, 1.793, 0.294], [-1.553, 4.483, 0.294], [-3.106, 1.793, 0.294], [-7.765, 4.483, 2.193], [0.0, 1.793, 2.193], [-4.659, 4.483, 2.193], [-6.212, 1.793, 2.193], [-1.553, 4.483, 2.193], [-3.106, 1.793, 2.193], [-6.212, 5.38, 2.781], [-7.765, 2.69, 2.781], [-3.106, 5.38, 2.781], [-4.659, 2.69, 2.781], [0.0, 0.0, 2.781], [-1.553, 2.69, 2.781], [-6.212, 5.378, 4.678], [-7.763, 2.692, 4.681], [-3.108, 5.381, 4.681], [-4.66, 2.692, 4.681], [0.002, 0.001, 4.681], [-1.553, 2.687, 4.675], [-7.762, 4.485, 5.276], [0.0, 1.796, 5.271], [-4.662, 4.484, 5.276], [-6.212, 1.79, 5.269], [-1.553, 4.48, 5.262], [-3.106, 1.796, 5.271], [-1.553, 4.476, 7.151], [-9.316, 1.802, 7.17], [-3.108, 1.802, 7.172], [-6.211, 1.785, 7.168], [-7.76, 4.484, 7.178], [-4.663, 4.483, 7.179], [-0.011, -0.0, 7.746], [-3.095, -0.0, 7.747], [-7.755, 2.687, 7.757], [-1.553, 2.696, 7.772], [-4.669, 2.688, 7.76], [-6.212, 0.002, 7.786], [-0.029, -0.002, 9.625], [-3.078, -0.002, 9.626], [-7.731, 2.678, 9.668], [-1.552, 2.687, 9.684], [-4.694, 2.678, 9.672], [-6.211, 5.374, 9.711], [-9.306, 1.79, 10.245], [-3.115, 1.791, 10.244], [-7.8, 4.491, 10.273], [-4.624, 4.491, 10.278], [-1.554, 4.478, 10.397], [-6.214, 1.771, 10.353], [-3.948, 3.138, 12.367], [-8.441, 3.14, 12.366], [-8.519, 0.443, 12.369], [-3.871, 0.437, 12.37], [-1.535, 4.473, 12.972], [-1.536, 1.812, 13.193], [-6.195, 0.442, 13.846], [-6.194, 3.103, 13.905], [-8.504, 4.454, 14.753], [-3.883, 4.454, 14.755], [-8.526, 1.765, 14.816], [-3.863, 1.765, 14.816], [-1.535, 3.105, 15.614], [-1.535, 0.439, 15.605], [-6.194, 1.77, 16.314], [-6.194, 4.468, 16.423], [-3.861, 0.425, 17.25], [-3.866, 3.119, 17.248], [-8.527, 0.425, 17.25], [-8.522, 3.119, 17.248], [-1.535, 1.774, 18.047], [-1.535, 4.464, 18.088], [-6.194, 3.136, 18.843], [-6.194, 0.41, 18.844], [-8.518, 4.462, 19.706], [-3.873, 1.772, 19.708], [-8.516, 1.772, 19.708], [-3.87, 4.462, 19.707], [-1.535, 0.414, 20.55], [-1.535, 3.134, 20.553], [-6.194, 4.46, 21.389], [-6.194, 1.77, 21.343], [-3.858, 3.113, 22.161], [-3.864, 0.429, 22.165], [-8.531, 3.113, 22.161], [-8.524, 0.429, 22.165], [-1.535, 4.475, 22.959], [-1.536, 1.769, 23.034], [-6.194, 0.449, 23.792], [-6.194, 3.079, 23.767], [-8.499, 1.779, 24.637], [-3.889, 4.463, 24.621], [-8.5, 4.463, 24.621], [-3.891, 1.779, 24.638]]}}, {"contact_face": "(0001)", "contact_strains_percent": [-4.3, -4.3], "area_angstrom2": 25.1, "formula": "Al27Hf8N27Pd24", "electron_barrier_eV": 2.93, "hole_barrier_eV": 2.67, "interface_energy_J_per_m2": 2.05, "rough_electron_barrier_at_the_opposite_face_eV": 2.56, "k_mesh": [6, 6, 1], "largest_force_eV_per_angstrom": 0.03, "relaxation_settled": true, "thickest_mixed_layer_angstrom": 0.0, "contact_atoms": 32, "contact_atoms_over_3.6_angstrom_from_the_semiconductors": 24, "structure_from_the_learned_potential": {"lattice_angstrom": [[0.0, 5.38, 0.0], [-4.659, -2.69, 0.0], [-1.574, -0.882, 41.944]], "species": ["Hf", "Pd", "Pd", "Pd", "Pd", "Pd", "Pd", "Hf", "N", "N", "N", "Al", "Al", "Al", "N", "N", "N", "Al", "Al", "Al", "N", "N", "N", "Al", "Al", "Al", "N", "N", "N", "Al", "Al", "Al", "N", "N", "N", "Al", "Al", "Al", "N", "N", "N", "Al", "Al", "Al", "N", "N", "N", "Al", "Al", "Al", "N", "N", "N", "Al", "Al", "Al", "N", "N", "N", "Al", "Al", "Al", "Pd", "Pd", "Pd", "Hf", "Hf", "Pd", "Pd", "Pd", "Pd", "Pd", "Pd", "Hf", "Hf", "Pd", "Pd", "Pd", "Pd", "Pd", "Pd", "Hf", "Hf", "Pd", "Pd", "Pd"], "cartesian_positions_angstrom": [[-4.661, 0.887, -14.928], [-2.35, 2.21, -14.818], [-4.669, -1.775, -14.821], [-2.303, -0.463, -14.822], [-3.93, 2.27, -12.562], [-1.558, 3.527, -12.562], [-3.832, -0.428, -12.565], [-1.553, 0.894, -11.849], [-0.085, 0.044, -10.295], [-1.552, 2.59, -10.294], [-3.023, 0.045, -10.293], [-3.183, 1.834, -9.658], [-1.554, 4.391, -9.657], [-4.582, -0.855, -9.657], [-3.121, 1.801, -7.783], [-4.644, -0.889, -7.783], [-1.553, 4.464, -7.783], [-1.553, 2.68, -7.164], [-0.008, 0.003, -7.164], [-3.099, 0.003, -7.164], [-3.104, 0.0, -5.281], [-0.003, 0.0, -5.281], [-1.553, 2.686, -5.281], [0.001, 1.793, -4.672], [-1.553, 4.481, -4.672], [-3.107, 1.793, -4.672], [0.0, 1.793, -2.781], [-1.553, 4.483, -2.781], [-3.106, 1.793, -2.781], [-3.106, 0.0, -2.193], [0.0, 0.0, -2.193], [-1.553, 2.69, -2.193], [-3.106, 0.0, -0.294], [0.0, 0.0, -0.294], [-1.553, 2.69, -0.294], [0.0, 1.793, 0.294], [-1.553, 4.483, 0.294], [-3.106, 1.793, 0.294], [0.0, 1.793, 2.193], [-1.553, 4.483, 2.193], [-3.106, 1.793, 2.193], [-3.106, 0.0, 2.781], [0.0, 0.0, 2.781], [-1.553, 2.69, 2.781], [-3.106, 0.0, 4.692], [0.0, 0.0, 4.695], [-1.553, 2.69, 4.681], [-0.005, 1.798, 5.263], [-1.554, 4.477, 5.263], [-3.1, 1.795, 5.263], [-3.093, 1.798, 7.179], [-1.555, 4.472, 7.178], [-0.009, 1.804, 7.179], [0.0, 5.381, 7.714], [-3.106, 0.001, 7.727], [-1.553, 2.692, 7.776], [-4.658, 2.691, 9.607], [-3.105, 0.0, 9.638], [-1.554, 2.691, 9.772], [-3.155, 1.781, 10.265], [-1.536, -0.847, 10.267], [-4.625, -0.932, 10.267], [-3.898, 1.329, 12.69], [-1.591, 0.01, 12.692], [-3.886, -1.329, 12.697], [-1.572, 2.692, 13.035], [-0.023, 0.0, 15.072], [-2.36, 1.33, 15.221], [-4.661, 0.004, 15.222], [-2.363, -1.327, 15.225], [-3.908, -1.348, 17.57], [-1.568, 0.002, 17.571], [-3.906, 1.352, 17.573], [-1.575, 2.692, 17.661], [-3.128, 0.002, 19.956], [-0.79, 1.333, 19.973], [-3.147, 2.694, 19.974], [-0.79, 4.055, 19.974], [-3.905, 1.35, 22.347], [-1.572, 0.006, 22.348], [-3.904, -1.343, 22.35], [-1.576, 2.694, 22.344], [-0.024, 0.004, 24.836], [-2.369, 1.337, 24.704], [-0.003, 2.69, 24.705], [-2.359, -1.318, 24.707]]}, "structure_relaxed_in_r2scan": {"lattice_angstrom": [[0.0, 5.38, 0.0], [-4.659, -2.69, 0.0], [-1.578, -0.888, 41.906]], "species": ["Hf", "Pd", "Pd", "Pd", "Pd", "Pd", "Pd", "Hf", "N", "N", "N", "Al", "Al", "Al", "N", "N", "N", "Al", "Al", "Al", "N", "N", "N", "Al", "Al", "Al", "N", "N", "N", "Al", "Al", "Al", "N", "N", "N", "Al", "Al", "Al", "N", "N", "N", "Al", "Al", "Al", "N", "N", "N", "Al", "Al", "Al", "N", "N", "N", "Al", "Al", "Al", "N", "N", "N", "Al", "Al", "Al", "Pd", "Pd", "Pd", "Hf", "Hf", "Pd", "Pd", "Pd", "Pd", "Pd", "Pd", "Hf", "Hf", "Pd", "Pd", "Pd", "Pd", "Pd", "Pd", "Hf", "Hf", "Pd", "Pd", "Pd"], "cartesian_positions_angstrom": [[-4.65, 0.894, -14.871], [-2.339, 2.212, -14.788], [-4.669, -1.766, -14.781], [-2.29, -0.452, -14.786], [-3.941, 2.276, -12.54], [-1.542, 3.497, -12.539], [-3.797, -0.418, -12.533], [-1.54, 0.892, -11.892], [-0.075, 0.042, -10.251], [-1.551, 2.604, -10.249], [-3.032, 0.044, -10.253], [-3.175, 1.833, -9.658], [-1.553, 4.401, -9.657], [-4.588, -0.856, -9.656], [-3.119, 1.8, -7.758], [-4.646, -0.89, -7.756], [-1.554, 4.469, -7.757], [-1.554, 2.682, -7.17], [-0.007, 0.004, -7.17], [-3.1, 0.004, -7.17], [-3.104, 0.001, -5.27], [-0.003, 0.001, -5.271], [-1.553, 2.687, -5.271], [0.001, 1.794, -4.68], [-1.553, 4.482, -4.68], [-3.107, 1.794, -4.68], [0.0, 1.793, -2.781], [-1.553, 4.483, -2.781], [-3.106, 1.793, -2.781], [-3.106, 0.0, -2.193], [0.0, 0.0, -2.193], [-1.553, 2.69, -2.193], [-3.106, 0.0, -0.294], [0.0, 0.0, -0.294], [-1.553, 2.69, -0.294], [0.0, 1.793, 0.294], [-1.553, 4.483, 0.294], [-3.106, 1.793, 0.294], [0.0, 1.793, 2.193], [-1.553, 4.483, 2.193], [-3.106, 1.793, 2.193], [-3.106, 0.0, 2.781], [0.0, 0.0, 2.781], [-1.553, 2.69, 2.781], [-3.107, 0.0, 4.685], [-0.001, 0.0, 4.684], [-1.554, 2.69, 4.672], [-0.008, 1.797, 5.271], [-1.554, 4.476, 5.271], [-3.101, 1.798, 5.271], [-3.095, 1.802, 7.17], [-1.554, 4.468, 7.171], [-0.016, 1.801, 7.171], [-0.002, 5.38, 7.741], [-3.108, 0.001, 7.736], [-1.556, 2.69, 7.808], [-4.662, 2.69, 9.616], [-3.108, 0.001, 9.609], [-1.556, 2.691, 9.784], [-3.162, 1.764, 10.291], [-1.554, -0.834, 10.291], [-4.61, -0.927, 10.289], [-3.874, 1.329, 12.725], [-1.591, -0.004, 12.725], [-3.888, -1.319, 12.72], [-1.562, 2.693, 12.982], [-0.015, -0.002, 15.071], [-2.35, 1.325, 15.227], [-4.647, 0.002, 15.224], [-2.36, -1.326, 15.224], [-3.9, -1.346, 17.58], [-1.561, 0.001, 17.581], [-3.899, 1.353, 17.58], [-1.568, 2.69, 17.612], [-3.12, 0.005, 19.967], [-0.78, 1.328, 19.965], [-3.144, 2.694, 19.965], [-0.781, 4.055, 19.965], [-3.901, 1.352, 22.348], [-1.564, 0.003, 22.349], [-3.9, -1.345, 22.345], [-1.569, 2.692, 22.339], [-0.018, 0.003, 24.816], [-2.36, 1.33, 24.7], [0.008, 2.69, 24.699], [-2.356, -1.32, 24.702]]}}], "notes_on_the_results": {"notes": ["the search could add or remove atoms at the chemical potentials given, as if from a reservoir, and the interface energy includes what that gained; had the two crystals been their only source, with pure elements left over, the same cells would give 2.29 J/m², or less if those elements reacted in turn"]}, "run_times": ["structure search with the learned potential PET-MAD, 2 runs (86 to 161 atoms): 383 to 581 s each on 16 vCPUs (Intel Xeon).", "r²SCAN relaxation in our DFT code, 2 runs (86 to 161 atoms): 205 to 526 s each on 16 vCPUs (AMD EPYC).", "r²SCAN single point in our DFT code (161 atoms): 1,506 s on 16 vCPUs (Intel Xeon).", "r²SCAN single point in our DFT code (86 atoms): 156 s on 16 vCPUs (AMD EPYC)."]}